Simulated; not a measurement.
{"formula": "NbCoNiRu", "space_group": "Pmmm", "property": "magnetic ground state among collinear orders", "method": {"name": "r²SCAN", "program": "dft", "known_error": "On metals of V to Ni other than oxides and halides in our tests, it told rightly whether a magnet has a net moment or is an antiferromagnet in 82 of 96, made strong magnets' net moments 14% too large on average, and gave moments to 13 of 22 that have no magnetic order. Its competing phases and elements may have used any of our builds. Put on one zero, their energies agreed within 0.13 meV per atom in nine of ten, but about one magnetic run in fifty ended in another state."}, "notes": ["The moments are spins alone, and a site's is that within a sphere whose radius is about 0.4 of its atom's shortest bond.", "Moments that are too large can reverse the polarisation's sign, as they do in iron.", "r²SCAN puts the magnetic metals Cr, Fe and Co too low in energy beside many of their compounds, so one that has been made can seem unstable, most of all where that element is among its competing phases.", "In our tests r²SCAN made most magnetic metals' net moments too large, a few by over half. A weak moment can be several times too large, and even a large one may not be real."], "caution": "Some of these results are doubtful; see the notes after them.", "values": {"magnetic_order": "ferromagnetic", "kind_of_order_is_decided_in_this_method": true, "net_moment_μB_per_formula_unit": 1.5, "magnetisation_T": 0.33, "site_moments_μB": {"Nb": -0.24, "Co": 1.5, "Ni": 0.09, "Ru": 0.36}, "spin_polarisation_at_fermi_level_percent": -50, "list_of_orders": [{"order": "parallel spins", "energy_meV_per_magnetic_atom": 0}, {"order": "spins opposed in none of the Co–Co pairs at 3.68 Å and 1/4 at 3.76 Å", "energy_meV_per_magnetic_atom": 9.0}, {"order": "spins opposed in none of the Co–Co pairs at 3.68 Å and half at 3.76 Å", "energy_meV_per_magnetic_atom": 38}, {"order": "spins opposed in all of the Co–Co pairs at 3.68 Å and half at 3.76 Å", "energy_meV_per_magnetic_atom": 53}]}, "structure": {"cell": {"a": 3.767, "b": 3.676, "c": 3.759}, "sites": [["Nb", "1a", 0, 0, 0], ["Co", "1d", 0.5, 0, 0.5], ["Ni", "1g", 0, 0.5, 0.5], ["Ru", "1f", 0.5, 0.5, 0]], "relaxed_in": "r²SCAN", "starting_structure": "a calculated one from the Alexandria database"}, "ground_state": {"method": "r²SCAN", "program": "dft", "energy_above_hull_meV_per_atom": 27}, "notes_on_the_results": {"notes": ["By their coarse meshes of k-points, the list's energies can be several meV off.", "The polarisation is averaged over about 0.1 eV, and is negative since it favours the minority spin.", "This is the lowest state found from 11 collinear starts. The list's distances and energies, per Co, are from rougher runs with fewer k-points, on the structure relaxed from parallel spins. With the two compared states relaxed and with the full k-points, the best other state lies 9.3 meV per Co higher. The best other state turns over less often than the simplest orders do, as with two layers up and two down, or unevenly, as with one spin in four. Against parallel spins, the lowest of the simplest lies at +39 meV per Co with the full k-points. The list leaves out further states, from +55 up."]}}